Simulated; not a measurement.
{"molecule": "AlBr3(PMe3)", "what": "The cross section and rate for the ionisation of tribromo(trimethylphosphine)aluminium by electrons, with its polarisability, in the gas", "formula": "C3H9AlBr3P", "ligands": {"PMe3": "trimethylphosphine"}, "about": "Each species is calculated as one molecule in vacuum, in its lowest form found. Molecules are chosen to fill series, and some have never been made.", "series": ["The ions of MBr3(PMe3), in the gas", "The ions of Al(PMe3)X3, in the gas", "The ions of AlBr3L (L neutral), in the gas"], "method": {"structure": "The lowest form found of the neutral, a singlet, from starts that the learned potential OrbMol-v2 proposed. It was relaxed in ωB97X-D3(BJ), in PySCF.", "cross_section": "The binary-encounter-Bethe (BEB) model of Kim and Rudd (Phys. Rev. A 50, 3954), a formula with no fitted constant, on the binding and kinetic energies of Hartree–Fock orbitals from PySCF 2.15.1. Those are in def2-TZVP. The level with the largest share (94%) of the orbital that ωB97X-D3(BJ)'s ion lacks is moved to ωB97M-V's vertical ionisation energy, as is any that lies above that, and the others keep Hartree–Fock's energies, which are often too deep. The rates depend strongly on those levels, so they're rougher than the peak. It's the total over all the ions that a collision gives, but leaves out excitation followed by autoionisation. Orbitals of like energies are listed together. Atoms beyond Ne have that basis uncontracted, and SBKJC core potentials, after Huo and Kim (Chem. Phys. Lett. 319, 576). Ionisation from those cores is left out.", "on_G₀W₀'s_levels": "The same sum, on ωB97X-D3(BJ)'s orbitals in that basis, with their binding energies from PySCF's G₀W₀ (density-fitted, by analytic continuation), and with no level moved. Each estimates a band of the photoelectron spectrum, without spin–orbit coupling, though beyond about 20 eV a real band often breaks up into satellites. Levels that DFT puts deeper than 40 eV only keep DFT's energies, and are marked so. A level's make-up is Löwdin's, in the free atoms' orbitals.", "dipole_and_polarisability": "ωB97M-V without its VV10 term, in PySCF, with all electrons in x2c-TZVPPall and diffuse functions. The polarisability is the electronic part alone, from the dipole in small static fields."}, "checks_against_measurements": ["On 13 measured peak cross sections of main-group molecules (etchants, CO2 and halides of Si, Ga, Ge and Sn), BEB on Hartree–Fock's levels is off by a mean of 1.54 Å² (20.6%), and it misses the limits that were set beforehand (20% in values, 50% in their differences, and 85% of those with the right sign). Its mean signed error is -9.8%, and its largest is 3.71 Å². Its differences between related molecules are 38% off, and 10 of the 11 that are clearly not zero have the right sign. On those 13, BEB on G₀W₀'s levels is off by 22.7%, and misses the limits too. On 7 more (alcohols, oxides of nitrogen and C2H2), which are too few to judge, the two are off by 12.5% and 20.6%, or 16.1% and 19.5% with a rough value for SiMe4.", "The rates, and the cross sections away from the peak, aren't checked.", "On 240 measured photoelectron bands up to 20 eV, of 50 small closed-shell molecules with no metal (matched in order), G₀W₀ is off by a mean of 0.24 eV (1.6%) and at most 1.0 eV, which passes the limit of 3% that was set beforehand. On 58 measured first bands of closed shells, many with heavy atoms, G₀W₀ is off by a mean of 0.15 eV (1.3%) and at most 0.5 eV, which passes the limit of 3% that was set beforehand. Radicals' aren't checked.", "On 16 measured polarisabilities (of hydrides, halides, three metallocenes and OsO4), ωB97M-V is off by a mean of 0.31 Å³ (3.6%), which passes the limit of 6% that was set beforehand, as do its trends. It had no case like this one, so this counts as unchecked."], "vertical_ionisation_energy_eV": {"ωB97M-V": 9.65, "PBE0-D3(BJ)": 9.24, "r²SCAN-D4": 9.01, "B2GP-PLYP-D3(BJ)": 9.53, "CCSD(T)": 9.78}, "Hartree–Fock_orbitals_[binding_eV,kinetic_eV,electrons]": [[10.5, 19.4, 4, "moved to the ionisation energy"], [10.9, 18.0, 4], [11.2, 17.4, 4], [12.5, 17.3, 6], [14.1, 28.9, 4], [15.1, 15.8, 2], [15.8, 27.7, 2], [16.4, 26.3, 4], [17.1, 24.1, 4], [17.7, 21.6, 2], [21.1, 21.9, 2], [26.8, 33.2, 4], [27.4, 13.2, 6], [29.5, 23.9, 2], [306.6, 435.9, 6]], "BEB_cross_section_Å²": {"10 eV": 0.128, "12 eV": 1.44, "15 eV": 5.01, "20 eV": 11.3, "30 eV": 19.6, "50 eV": 25.5, "70 eV": 26.2, "100 eV": 24.7, "200 eV": 18.7, "500 eV": 10.5, "1000 eV": 6.29}, "its_peak": {"eV": 64, "Å²": 26.2}, "BEB_rate_coefficient_for_Maxwellian_electrons_m³_per_s": {"kT = 2 eV": {"value": 8.1e-16, "with_the_methods'_highest_and_lowest_ionisation_energies": [7.7e-16, 1e-15]}, "kT = 3 eV": {"value": 6.5e-15, "with_the_methods'_highest_and_lowest_ionisation_energies": [6.3e-15, 7.4e-15]}, "kT = 5 eV": {"value": 4.1e-14, "with_the_methods'_highest_and_lowest_ionisation_energies": [4e-14, 4.4e-14]}, "kT = 10 eV": {"value": 2e-13, "with_the_methods'_highest_and_lowest_ionisation_energies": [2e-13, 2.1e-13]}}, "on_G₀W₀'s_levels": {"G₀W₀_levels_[binding_eV,kinetic_eV,electrons,make-up]": [[9.9, 19.7, 4, "82% Br 4p"], [10.3, 18.3, 4, "98% Br 4p"], [10.6, 17.6, 4, "98% Br 4p"], [11.8, 17.4, 6, "72% Br 4p"], [13.3, 29.5, 4, "60% C 2p"], [14.2, 16.0, 2, "50% Br 4p, 21% Al 3s"], [14.8, 28.4, 2, "59% C 2p, 38% H 1s"], [15.4, 26.7, 4, "60% C 2p, 35% H 1s"], [16.0, 24.3, 4, "58% C 2p, 28% H 1s"], [16.5, 21.4, 2, "50% C 2p, 24% H 1s"], [19.1, 22.9, 2, "34% C 2p, 25% P 3s"], [23.2, 13.3, 6, "85% Br 4s"], [23.6, 34.4, 4, "52% C 2s, 35% H 1s"], [25.6, 23.3, 2, "39% C 2s, 25% P 3s"], [280.6, 435.5, 6, "99% C 1s", "DFT's"]], "BEB_cross_section_Å²": {"10 eV": 0.0288, "12 eV": 1.83, "15 eV": 6.05, "20 eV": 13.2, "30 eV": 22.3, "50 eV": 28.4, "70 eV": 28.9, "100 eV": 27.0, "200 eV": 20.3, "500 eV": 11.4, "1000 eV": 6.77}, "its_peak": {"eV": 62, "Å²": 29.0}, "BEB_rate_coefficient_for_Maxwellian_electrons_m³_per_s": {"kT = 2 eV": 9.7e-16, "kT = 3 eV": 7.7e-15, "kT = 5 eV": 4.8e-14, "kT = 10 eV": 2.3e-13}, "agreement": "Its first level, at 9.91 eV, is 2% above ωB97M-V's vertical ionisation energy without its spin–orbit shift. Its peak is 11% above that on Hartree–Fock's levels, and its rate at kT = 3 eV is 19% above theirs."}, "in_ωB97M-V": {"dipole_moment_D": 7.35, "mean_polarisability_Å³": 22.5}, "atoms_in_ωB97X-D3(BJ)_Å": "Al 0.000 0.000 0.000; Br 1.499 0.720 -1.551; Br -1.805 -1.123 -0.809; Br -0.406 1.424 1.726; C 0.254 -2.517 2.395; P 1.208 -1.734 1.074; C 1.679 -3.050 -0.072; C 2.738 -1.135 1.828; H 0.828 -3.318 2.882; H -0.019 -1.751 3.136; H -0.671 -2.929 1.966; H 0.768 -3.468 -0.524; H 2.297 -2.617 -0.872; H 2.239 -3.846 0.442; H 3.366 -0.685 1.046; H 2.489 -0.356 2.563; H 3.287 -1.951 2.322", "run_times": ["ωB97X-D3(BJ) relaxations of a neutral species, with its vibrations, and its single points in four functionals and with spin–orbit coupling, and its ions at that structure, its Hartree–Fock orbitals and its dipole in small fields, in PySCF (17 atoms): 1,741 s on 8 vCPUs (AMD EPYC).", "ωB97X-D3(BJ) single points of a neutral and its cation, with the neutral's Hartree–Fock orbitals and G0W0 levels, in PySCF (17 atoms): 622 s on 8 vCPUs (AMD EPYC)."]}